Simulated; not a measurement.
{"formula": "Ta6CrMn5", "space_group": "Cmmm", "property": "Bader charges", "method": {"name": "r²SCAN, with Bader's analysis of the density", "program": "our DFT code", "known_error": "In our tests on over 100 crystals, our DFT code's and VASP's mean charges of an element differed by 0.01 e in the median, and by about 0.3 e at most, in perchlorates, where our DFT code's match a calculation with all the electrons."}, "notes": ["A Bader charge is not an oxidation state: in a salt it's usually smaller, and in an alloy it also counts how the atoms share the space.", "Our own script averages the atoms' charges, and gives any maximum of the density on a bond between two like atoms of a non-metal or metalloid to those atoms.", "Electrons between the atoms, as in an electride, count as an atom's unless the density has a maximum there.", "The values leave out spin–orbit coupling.", "The remaining notes are on the crystal's structure and ground state.", "r²SCAN puts the magnetic metals Cr, Fe and Co too low in energy beside many of their compounds, so one that has been made can seem unstable, most of all where that element is among its competing phases."], "caution": "The crystal's structure or ground state is in some doubt; see the notes after the results.", "structure": {"cell": {"a": 4.312, "b": 12.946, "c": 6.102}, "sites": [["Ta", "4k", 0, 0, 0.2502], ["Ta", "8n", 0, 0.3332, 0.25], ["Cr", "2b", 0.5, 0, 0], ["Mn", "2c", 0.5, 0, 0.5], ["Mn", "4i", 0, 0.1674, 0], ["Mn", "4j", 0, 0.1671, 0.5]], "relaxed_in": "r²SCAN", "starting_structure": "a calculated one from the Alexandria database"}, "values": {"mean_charges_e": {"Ta": 0.67, "Cr": -0.3, "Mn": -0.74}, "mean_basin_volumes_Å3": {"Ta": 14.7, "Cr": 12.8, "Mn": 13.8}}, "ground_state": {"method": "r²SCAN", "program": "our DFT code", "energy_above_hull_meV_per_atom": 18, "magnetic_order": "ferromagnetic", "kind_of_order_is_decided_in_this_method": false}, "notes_on_the_results": {"notes": ["The remaining notes are on the crystal's structure and ground state.", "The magnetic order is undecided, since the lowest states are too close to rank with confidence. DFT often gives a metal weak moments that the real one lacks, so this one's may not be real."]}, "run_times": {"this_property": ["Our DFT code, r²SCAN single point with Bader charges (12 atoms, 540 k-points, spin-polarised): 67 s on 16 vCPUs (AMD EPYC)."]}}